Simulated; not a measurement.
{"material": "amorphous SiO₂/largely crystalline HfO₂ with an oxide layer of 50% W and 50% Zr, at 10.9×10¹⁴ cations/cm²", "family": "thinner and thicker dipole layers between amorphous silica and largely crystalline hafnia", "design": {"dopant": "Zr", "codopant": "W", "share": 50, "cations": 12}, "added_cations_1e14_per_cm2": {"W": 5.44, "Zr": 5.44}, "method": "Learned potentials made this structure. NEP89 quenched the two films, and PET-MAD relaxed them, and then, with every mass set to 25 u, melted the middle of the stack at 5000 K, held it at 3200 K for 4.5 ps, cooled it to 1400 K in 9 ps and then to 100 K, and relaxed it. r²SCAN at 500 eV (PAW, Γ point, dipole correction) then relaxed it for up to 12 steps, towards 0.12 eV/Å. Atoms tagged 0 stayed where the potentials put them, and those tagged 2 moved as one body. The undoped stacks' and crystalline oxides' values were calculated beforehand in the DFT code, with the same PAW files. A threshold shift is the vacuum step of a blank, which is the same stack with a layer of HfO₂, less this stack's. The blank's layer has as many cations as this one. What HSE06 adds to the blank is taken from a blank with eight. No cell was tested for whether bonds still join the silica to the hafnia.", "check_against_measurements": "At this dose the method failed its check. With La, Al and Y, mean shifts from the blank were 0.37 V off, where predicting no shift gives 0.29, though the three came out in the measured order. From the stack with no layer, which wasn't the check's zero, they were 0.20 V off. The measured values were interpolated or scaled from other doses, and the other elements and quantities are unchecked at this one. No measured shift was compared for W. No measured shift was compared for Zr.", "limits": "There is no silicon channel, gate metal or fixed charge, and the layer was put at the interface by hand. The potentials have no explicit long-range electrostatics. PET-MAD's energies favour large dipoles more than r²SCAN's do, so it probably exaggerates differences between layers. The slab's free faces can set its gap. The melt's height is fixed by an assumed volume for each oxide, which the added thickness mostly repeats.", "note": "This is one small glass. Its step scatters from glass to glass by 0.6 to 1.2 V, depending on the layer, so only the mean of many is a prediction. A state's shares are as the DFT code divides it among the atoms, and another division would give other shares.", "zero_of_the_shifts": "The blank only adds HfO₂ to HfO₂, which should shift nothing, yet its vacuum step lies 0.41 ± 0.05 V from that of the stack with no layer, for an unknown cause. So the zero of these shifts is unsure by about that much, and those from the blank were mostly more negative than the measured ones. This layer's mean shift is negative from the blank and positive from the stack with no layer, so the calculation doesn't show which way it moves a threshold.", "threshold_shift_of_all_cells_V": {"mean": -0.16, "standard_error": 0.068, "cells": 128, "mean_from_the_stack_with_no_layer": 0.25}, "r2SCAN": {"vacuum_step_hafnia_less_silica_eV": -1.871, "slab_gap_eV": 2.825, "highest_filled_state_shares": {"O": 0.97, "Si": 0.01, "Hf": 0.01, "Zr": 0.01, "W": 0.01}, "lowest_empty_state_shares": {"O": 0.37, "Si": 0.0, "Hf": 0.05, "Zr": 0.0, "W": 0.57}, "threshold_shift_V": 0.823, "largest_force_left_eV_per_angstrom": 0.119, "dopants": {"W": {"effective_coordination_number": 5.02, "oxygen_bond_angstrom": 1.863, "share_of_its_oxygens_on_Si": 0.28, "share_of_its_oxygens_on_Hf": 0.31}, "Zr": {"effective_coordination_number": 4.86, "oxygen_bond_angstrom": 2.045, "share_of_its_oxygens_on_Si": 0.37, "share_of_its_oxygens_on_Hf": 0.22}}, "Si_O_Si_bridges": 39, "oxygens_on_one_Si": 18, "O_O_bonds": 0}, "structure_from_the_learned_potentials": {"cell_angstrom": [10.5, 10.5, 32.0], "elements": "O O Si O O Si O O O O Si Si O Si O O Si Si Si O Si O O O Si Si O O O O Si Si O O O O Si O O O O O Si O Si Si O Si O O O O Si O O O O O O O O Si O Si Si Si O O Si O O O O O Hf O O O O O O Hf Hf Hf Hf O Hf Hf O O O O O O O Hf O Hf O O O O O O Hf O Hf Hf O O Hf O Hf O O O O O Hf Hf Hf O O Hf O O O Hf O O O Hf Hf O O Hf O O O O Hf Hf O O Zr O O O Zr W O O O Zr O O O W O O O O O O O O O O Zr W O O O O O O Zr W O W Zr O O O W O", "tags": "100111001101111001110010100101000110100000010100001100010110011111110101211221212111122111112222212112211222112221221111111122221112212212112222111111111111111111111111111111111111111111", "positions_angstrom": [[2.28, 4.871, 12.119], [4.109, 6.675, 7.554], [1.584, 4.051, 8.077], [8.706, 9.522, 15.864], [5.472, 6.977, 10.988], [1.134, 4.301, 11.126], [2.352, 7.379, 5.801], [8.678, 5.124, 7.694], [1.884, 10.261, 9.752], [8.74, 3.441, 9.768], [1.629, 8.667, 6.522], [7.555, 5.448, 15.729], [1.976, 0.566, 12.369], [1.449, 8.665, 9.723], [8.262, 1.078, 14.05], [1.655, 8.47, 8.148], [7.398, 9.168, 8.61], [1.11, 7.571, 15.244], [9.407, 9.642, 10.903], [4.245, 4.958, 13.931], [3.836, 0.393, 6.379], [2.869, 3.189, 7.609], [6.435, 0.44, 17.285], [0.127, 3.354, 7.913], [3.737, 4.262, 12.567], [7.943, 5.652, 6.33], [7.91, 9.407, 5.51], [4.428, 10.112, 10.342], [6.96, 10.434, 7.69], [10.44, 8.534, 10.249], [5.672, 6.67, 7.974], [6.789, 10.482, 6.07], [5.194, 10.15, 5.829], [2.514, 7.878, 10.64], [4.605, 8.287, 13.357], [5.534, 3.272, 6.736], [1.289, 1.244, 11.028], [0.074, 8.82, 6.034], [6.182, 8.06, 8.67], [6.534, 6.389, 6.643], [7.602, 4.289, 5.458], [2.514, 9.981, 6.127], [3.943, 3.288, 6.38], [2.702, 1.822, 10.172], [9.007, 8.393, 6.236], [4.98, 9.566, 14.277], [3.984, 0.674, 7.985], [2.973, 6.073, 6.548], [8.116, 2.613, 7.361], [3.692, 1.853, 5.625], [10.182, 5.072, 11.272], [1.704, 4.477, 9.629], [9.042, 3.619, 8.209], [3.614, 4.779, 5.726], [7.008, 1.477, 5.425], [4.791, 4.495, 11.319], [8.846, 6.849, 5.684], [3.42, 2.713, 12.933], [6.011, 5.354, 16.105], [8.65, 8.45, 7.835], [5.913, 5.393, 8.942], [3.384, 0.51, 9.495], [8.884, 9.168, 12.346], [8.755, 4.291, 11.146], [3.093, 1.217, 13.356], [5.892, 5.462, 10.611], [3.884, 6.303, 19.519], [7.418, 5.218, 11.141], [7.038, 2.917, 6.195], [8.021, 9.681, 10.002], [1.665, 5.462, 7.299], [4.435, 0.308, 13.348], [0.46, 5.981, 26.569], [4.465, 7.28, 17.142], [2.542, 4.376, 22.444], [8.1, 7.723, 24.56], [5.379, 0.727, 24.755], [3.917, 0.591, 21.069], [8.144, 2.471, 26.514], [1.424, 2.606, 22.387], [0.454, 2.482, 26.574], [7.828, 0.706, 22.438], [2.569, 7.746, 22.417], [7.72, 7.648, 22.488], [10.384, 2.338, 20.932], [0.452, 9.484, 26.575], [6.852, 4.222, 26.141], [5.431, 5.759, 20.904], [6.875, 3.256, 18.044], [5.298, 9.181, 19.236], [3.682, 1.015, 17.333], [3.948, 6.096, 22.725], [8.1, 4.22, 24.556], [8.144, 9.468, 26.52], [5.379, 4.227, 24.751], [1.602, 7.733, 26.146], [0.129, 0.729, 24.758], [2.453, 0.824, 22.439], [2.85, 7.738, 24.559], [6.734, 6.026, 19.434], [9.058, 7.79, 21.024], [8.1, 0.719, 24.562], [5.379, 7.73, 24.753], [3.81, 3.986, 17.069], [5.145, 2.341, 21.17], [0.127, 7.732, 24.759], [4.264, 2.478, 25.041], [6.85, 7.723, 26.144], [6.664, 2.373, 22.675], [9.841, 5.778, 19.122], [1.6, 0.732, 26.149], [8.149, 5.967, 26.515], [9.515, 2.476, 25.043], [9.25, 2.418, 22.794], [5.703, 2.475, 26.569], [2.895, 9.484, 26.519], [4.521, 2.627, 19.213], [1.405, 4.625, 20.693], [7.825, 4.095, 22.495], [10.444, 6.068, 21.252], [7.915, 4.509, 19.108], [9.198, 9.498, 22.96], [3.966, 4.174, 20.983], [10.448, 9.446, 21.375], [2.85, 4.23, 24.555], [2.9, 5.982, 26.51], [2.898, 2.485, 26.517], [9.517, 5.976, 25.042], [9.13, 0.616, 20.912], [6.724, 5.82, 22.537], [1.379, 6.046, 22.774], [9.513, 9.479, 25.046], [6.849, 0.722, 26.146], [6.654, 9.506, 22.664], [5.706, 5.976, 26.565], [4.267, 5.979, 25.037], [3.936, 2.454, 22.872], [0.129, 4.227, 24.757], [9.21, 5.999, 22.929], [1.075, 7.769, 20.915], [1.605, 4.23, 26.144], [4.263, 9.479, 25.044], [5.702, 9.475, 26.572], [2.85, 0.736, 24.562], [4.262, 8.416, 11.4], [2.678, 9.026, 18.065], [8.656, 3.28, 12.408], [3.582, 8.48, 20.748], [4.052, 5.577, 15.799], [7.57, 0.484, 15.92], [0.119, 7.197, 16.594], [1.753, 5.559, 18.047], [6.304, 0.556, 20.866], [0.033, 2.241, 17.566], [2.498, 1.113, 14.897], [1.652, 9.043, 15.532], [4.116, 9.395, 22.9], [7.491, 2.689, 13.74], [8.504, 5.366, 17.096], [0.207, 4.028, 16.598], [6.094, 2.623, 12.776], [9.136, 4.314, 20.988], [2.261, 6.463, 15.296], [7.926, 4.135, 14.833], [6.572, 9.653, 14.59], [6.369, 2.027, 15.382], [1.071, 0.622, 20.886], [7.869, 6.746, 14.83], [5.319, 2.401, 17.306], [2.586, 10.469, 16.389], [4.157, 9.613, 15.658], [8.849, 1.545, 16.62], [9.423, 2.718, 19.116], [1.525, 2.682, 18.937], [0.778, 2.75, 11.422], [5.948, 7.782, 21.272], [2.924, 4.04, 19.085], [4.005, 8.017, 18.693], [1.005, 0.538, 17.129], [0.072, 5.631, 17.471], [8.649, 8.427, 14.168], [1.461, 9.499, 22.783], [10.271, 0.536, 10.878], [6.555, 3.909, 20.761], [5.19, 9.532, 21.285], [10.499, 7.652, 14.1]]}, "structure_after_r2SCAN": {"cell_angstrom": [10.5, 10.5, 32.0], "elements": "O O Si O O Si O O O O Si Si O Si O O Si Si Si O Si O O O Si Si O O O O Si Si O O O O Si O O O O O Si O Si Si O Si O O O O Si O O O O O O O O Si O Si Si Si O O Si O O O O O Hf O O O O O O Hf Hf Hf Hf O Hf Hf O O O O O O O Hf O Hf O O O O O O Hf O Hf Hf O O Hf O Hf O O O O O Hf Hf Hf O O Hf O O O Hf O O O Hf Hf O O Hf O O O O Hf Hf O O Zr O O O Zr W O O O Zr O O O W O O O O O O O O O O Zr W O O O O O O Zr W O W Zr O O O W O", "tags": "100111001101111001110010100101000110100000010100001100010110011111110101211221212111122111112222212112211222112221221111111122221112212212112222111111111111111111111111111111111111111111", "positions_angstrom": [[2.273, 4.986, 12.102], [4.109, 6.675, 7.554], [1.584, 4.051, 8.077], [8.812, 9.759, 15.883], [5.473, 7.02, 10.994], [1.145, 4.377, 11.11], [2.352, 7.379, 5.801], [8.678, 5.124, 7.694], [1.929, 10.277, 9.743], [8.74, 3.458, 9.773], [1.629, 8.667, 6.522], [7.653, 5.702, 15.629], [2.024, 0.656, 12.388], [1.475, 8.7, 9.722], [8.298, 1.235, 14.019], [1.655, 8.47, 8.148], [7.398, 9.168, 8.61], [1.203, 7.864, 15.144], [9.435, 9.745, 10.854], [4.252, 5.103, 13.879], [3.836, 0.393, 6.379], [2.869, 3.189, 7.609], [6.604, 0.699, 17.348], [0.127, 3.354, 7.913], [3.734, 4.38, 12.532], [7.943, 5.652, 6.33], [7.91, 9.407, 5.51], [4.458, 10.168, 10.368], [6.96, 10.434, 7.69], [10.464, 8.61, 10.261], [5.672, 6.67, 7.974], [6.789, 10.482, 6.07], [5.194, 10.15, 5.829], [2.54, 7.928, 10.665], [4.689, 8.438, 13.394], [5.534, 3.272, 6.736], [1.321, 1.334, 11.048], [0.074, 8.82, 6.034], [6.182, 8.06, 8.67], [6.534, 6.389, 6.643], [7.602, 4.289, 5.458], [2.514, 9.981, 6.127], [3.943, 3.288, 6.38], [2.711, 1.86, 10.163], [9.007, 8.393, 6.236], [5.054, 9.74, 14.291], [3.984, 0.674, 7.985], [2.973, 6.073, 6.548], [8.116, 2.613, 7.361], [3.692, 1.853, 5.625], [10.195, 5.156, 11.199], [1.732, 4.492, 9.62], [9.042, 3.619, 8.209], [3.614, 4.779, 5.726], [7.008, 1.477, 5.425], [4.779, 4.556, 11.284], [8.846, 6.849, 5.684], [3.446, 2.834, 12.894], [6.097, 5.752, 15.955], [8.65, 8.45, 7.835], [5.913, 5.393, 8.942], [3.399, 0.54, 9.499], [8.87, 9.356, 12.307], [8.774, 4.367, 11.108], [3.14, 1.347, 13.349], [5.898, 5.507, 10.597], [3.945, 6.573, 19.479], [7.425, 5.269, 11.127], [7.038, 2.917, 6.195], [8.045, 9.737, 9.969], [1.665, 5.462, 7.299], [4.503, 0.473, 13.358], [0.485, 6.272, 26.495], [4.542, 7.541, 17.134], [2.594, 4.668, 22.361], [8.126, 8.013, 24.486], [5.405, 1.018, 24.681], [3.981, 0.876, 20.988], [8.17, 2.761, 26.441], [1.476, 2.903, 22.276], [0.48, 2.772, 26.5], [7.874, 0.995, 22.374], [2.609, 8.025, 22.346], [7.779, 7.928, 22.414], [10.426, 2.607, 20.86], [0.478, 9.774, 26.502], [6.878, 4.512, 26.068], [5.509, 6.029, 20.833], [6.93, 3.603, 17.922], [5.382, 9.463, 19.198], [3.792, 1.261, 17.316], [3.985, 6.391, 22.66], [8.126, 4.51, 24.483], [8.17, 9.758, 26.447], [5.405, 4.517, 24.678], [1.628, 8.023, 26.072], [0.155, 1.02, 24.684], [2.512, 1.1, 22.352], [2.876, 8.029, 24.486], [6.811, 6.318, 19.371], [9.111, 8.069, 20.953], [8.126, 1.009, 24.488], [5.405, 8.021, 24.68], [3.933, 4.281, 17.004], [5.202, 2.628, 21.105], [0.153, 8.022, 24.686], [4.29, 2.768, 24.967], [6.876, 8.013, 26.071], [6.716, 2.663, 22.608], [9.921, 6.07, 19.036], [1.626, 1.022, 26.076], [8.175, 6.257, 26.441], [9.541, 2.767, 24.97], [9.297, 2.705, 22.732], [5.729, 2.766, 26.495], [2.921, 9.774, 26.446], [4.604, 2.923, 19.157], [1.516, 4.977, 20.604], [7.895, 4.383, 22.411], [10.509, 6.354, 21.17], [7.989, 4.808, 19.012], [9.232, 9.778, 22.878], [4.048, 4.453, 20.934], [10.503, 9.73, 21.298], [2.876, 4.52, 24.482], [2.926, 6.272, 26.436], [2.923, 2.776, 26.444], [9.543, 6.266, 24.969], [9.182, 0.914, 20.852], [6.771, 6.093, 22.472], [1.409, 6.331, 22.717], [9.539, 9.769, 24.973], [6.874, 1.012, 26.073], [6.682, 9.794, 22.621], [5.732, 6.266, 26.492], [4.293, 6.269, 24.964], [3.972, 2.736, 22.802], [0.155, 4.517, 24.684], [9.247, 6.281, 22.849], [1.133, 8.055, 20.841], [1.63, 4.52, 26.07], [4.288, 9.77, 24.971], [5.728, 9.766, 26.499], [2.876, 1.026, 24.489], [4.287, 8.48, 11.424], [2.748, 9.298, 18.035], [8.726, 3.403, 12.414], [3.64, 8.761, 20.69], [4.137, 5.851, 15.703], [7.661, 0.699, 15.929], [0.169, 7.423, 16.434], [1.84, 5.865, 17.932], [6.37, 0.831, 20.802], [0.114, 2.518, 17.482], [2.57, 1.33, 14.897], [1.702, 9.326, 15.537], [4.141, 9.704, 22.827], [7.539, 2.858, 13.729], [8.57, 5.643, 17.016], [0.284, 4.307, 16.498], [6.144, 2.808, 12.768], [9.229, 4.59, 20.914], [2.367, 6.776, 15.188], [7.952, 4.325, 14.805], [6.638, 9.841, 14.636], [6.415, 2.211, 15.376], [1.134, 0.902, 20.798], [8.062, 6.942, 14.69], [5.392, 2.653, 17.255], [2.668, 10.714, 16.4], [4.215, 9.822, 15.662], [8.948, 1.828, 16.522], [9.501, 2.993, 19.035], [1.61, 3.022, 18.849], [0.812, 2.834, 11.458], [6.016, 8.06, 21.217], [3.014, 4.358, 19.009], [4.081, 8.294, 18.661], [1.099, 0.812, 17.163], [0.152, 5.898, 17.38], [8.753, 8.69, 14.146], [1.494, 9.786, 22.705], [10.318, 0.626, 10.842], [6.645, 4.182, 20.678], [5.263, 9.813, 21.224], [10.637, 8.016, 13.969]]}, "run_times": ["melt and quench of 2 cells with the learned potential PET-MAD, 64 runs (186 atoms): 4,592 to 6,851 s each on 4 vCPUs (AMD EPYC).", "r²SCAN relaxation, 128 runs (186 atoms): 148 to 1,033 s each on 16 vCPUs (AMD EPYC, Intel Xeon).", "HSE06 single point, 4 runs (186 atoms): 611 to 1,264 s each on 16 vCPUs (AMD EPYC, Intel Xeon)."]}